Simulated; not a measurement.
{"formula": "CaEu2NbO6", "space_group": "P2_1/c", "property": "band gap", "method": {"name": "HSE06, without phonons or spin–orbit coupling", "program": "dft", "known_error": "In our tests HSE06 left no gap in two magnets that are measured to have one of about 1 eV or more."}, "notes": ["The calculation keeps the crystal's symmetry, so it could miss a gap that needs orbitals or charges to order, or atoms to pair.", "The remaining notes are on the crystal's structure and ground state.", "r²SCAN can make the volume of a compound of divalent Eu 5% too small. It also binds trivalent Eu too weakly, by about 0.6 eV for each Eu atom beyond its usual error, in our test against measurement.", "r²SCAN can choose the wrong magnetic order in a metal."], "caution": "The crystal's structure or ground state is in some doubt; see the notes after the results.", "structure": {"cell": {"a": 5.656, "b": 5.922, "c": 9.89, "beta": 124.55}, "sites": [["Ca", "2a", 0, 0, 0], ["Eu", "4e", 0.2316, 0.0566, 0.7455], ["Nb", "2d", 0.5, 0, 0.5], ["O", "4e", 0.1607, 0.1777, 0.4487], ["O", "4e", 0.26, 0.7183, 0.4327], ["O", "4e", 0.3836, 0.0504, 0.2697]], "relaxed_in": "r²SCAN", "starting_structure": "a guess, made by putting other elements into another crystal's structure, and relaxing or resizing it with learned potentials"}, "values": {"band_gap_eV": 0.0}, "ground_state": {"method": "r²SCAN", "program": "dft", "energy_above_hull_meV_per_atom": 0, "band_gap_eV": 0.0, "magnetic_order": "antiferromagnetic", "kind_of_order_is_decided_in_this_method": false}, "notes_on_the_results": {"notes": ["The remaining notes are on the crystal's structure and ground state.", "Its Eu has a moment of about 6 μB, which marks it as trivalent, or nearly so. The real trivalent ion has no moment in its ground state, since its orbital moment, which is left out here, cancels its spin. r²SCAN also puts its one empty majority-spin 4f level at or just above the Fermi level, which closes any real gap or makes it far too narrow.", "The magnetic order is undecided, since the lowest states are too close to rank with confidence.", "r²SCAN puts europium's filled 4f states too high, which often closes a gap. In that functional the crystal's electrons nearly fill whole bands, so the real one may well be a semiconductor."]}, "run_times": {"this_property": ["HSE06 single point with band energies, 2 runs (20 atoms, 60 k-points, bands at 8 k-points, spin-polarised): 39 to 51 min each on 16 vCPUs (Intel Xeon).", "PBEsol+U single point, 2 runs (20 atoms, 12 k-points, spin-polarised): 83 s to 2.0 min each on 4 vCPUs (Intel Xeon).", "PBEsol+U search for the lowest filling of the orbitals (20 atoms, 12 k-points, spin-polarised, light settings): 3.8 min on 4 vCPUs (Intel Xeon).", "Together these used 25 vCPU-hours."]}}